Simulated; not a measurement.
{"formula": "La3IrAg", "space_group": "P-1", "property": "electric field gradients and quadrupole couplings", "method": {"name": "r²SCAN", "program": "dft", "known_error": "These runs use's own PAW data, which differ from the ground state's."}, "notes": ["The gradients are for atoms at rest. Vzz is the tensor's principal value of largest size. A coupling is the size of eQVzz/h, for the isotope's tabulated quadrupole moment Q (Stone, IAEA, INDC(NDS)-0833, 2021). A site's number counts its element's sites in the structure's order.", "Spin–orbit coupling is left out, which can move the gradients at and beside Ir. In our tests it moved some heavy elements' by next to nothing, and Bi's in Bi₂Se₃ by over half.", "At La1, La2, La3 and Ag, a coarser mesh of k-points may change the gradient by up to a quarter, or by 0.04 × 10²¹ V/m² where it is small."], "structure": {"cell": {"a": 5.908, "b": 7.013, "c": 8.508, "alpha": 100.47, "beta": 102.77, "gamma": 115.05}, "sites": [["La", "2i", 0.0609, 0.2021, 0.323], ["La", "2i", 0.2984, 0.8438, 0.128], ["La", "2i", 0.3407, 0.4607, 0.7678], ["Ir", "2i", 0.2427, 0.1651, 0.9714], ["Ag", "2i", 0.364, 0.7642, 0.4892]], "relaxed_in": "r²SCAN", "starting_structure": "a calculated one from the Alexandria database"}, "values": {"sites": {"La1": {"Vzz_1e21_V_per_m2": 5.87, "asymmetry": 0.73, "isotope": "139La", "quadrupole_coupling_size_MHz": 29.3, "highest_NQR_line_MHz": 5.92}, "La2": {"Vzz_1e21_V_per_m2": 8.4, "asymmetry": 0.57, "isotope": "139La", "quadrupole_coupling_size_MHz": 41.8, "highest_NQR_line_MHz": 8.66}, "La3": {"Vzz_1e21_V_per_m2": -9.85, "asymmetry": 0.33, "isotope": "139La", "quadrupole_coupling_size_MHz": 49.1, "highest_NQR_line_MHz": 10.4}, "Ir": {"Vzz_1e21_V_per_m2": -23.6, "asymmetry": 0.66, "Vzz_axis": "at 78° to its shortest bond (to La)", "isotope": "191Ir", "quadrupole_coupling_size_MHz": 465, "highest_NQR_line_MHz": 249}, "Ag": {"Vzz_1e21_V_per_m2": 4.48, "asymmetry": 0.68}}}, "ground_state": {"method": "r²SCAN", "program": "dft", "energy_above_hull_meV_per_atom": 38, "magnetic_order": "none"}, "notes_on_the_results": {"notes": ["By Löwdin's projections in the DFT code, Ir's d orbitals hold 8.03 electrons, and dxy + dx²−y² − (dxz + dyz)/2 − dz² is −0.02, with z along the axis of Vzz. These counts move charge from anions to cations, so they compare only between sites with like neighbours, and to about 0.03 electron. A positive imbalance makes Vzz more positive, but uneven p orbitals, which aren't counted, often outweigh it.", "The gradient at Ir is less sure than the known error says.", "The remaining notes are on the crystal's structure and ground state.", "Another structure of this formula, one from Alexandria in space group Pnma, lies 33 meV per atom below the crystal."]}, "run_times": {"this_property": ["r²SCAN single point with electric field gradients (10 atoms, 1,512 k-points): 4.2 min on 16 vCPUs (Intel Xeon).", "r²SCAN single point with electric field gradients on a coarser k-mesh as a check (10 atoms, 693 k-points): 4.8 min on 16 vCPUs (Intel Xeon).", "r²SCAN single point (10 atoms, 350 k-points): 40 s on 16 vCPUs (Intel Xeon).", "Together these used 2.6 vCPU-hours."]}}